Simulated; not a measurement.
{"formula": "CeAsO4", "space_group": "P2_1/c", "property": "refractive index and optical absorption", "method": {"name": "r²SCAN+U by independent particles, moved to HSE06's gap, without excitons, local fields, phonons or spin–orbit coupling", "program": "dft", "known_error": "We have no test on magnets, and in our tests on 54 other crystals with direct gaps over 1.2 eV, it missed the refractive index measured below the gap by 3% on average."}, "notes": ["Spin–orbit coupling, which is left out, splits a partly filled f shell, and may change the gap and this spectrum markedly.", "The onsets share the error of HSE06's gap. We have no test on such magnets, and in our tests on 44 magnetic insulators of 3d metals HSE06 missed the measured gap by 0.7 eV on average.", "Coordinates of k are in the reciprocal axes of the conventional cell.", "The remaining notes are on the crystal's structure and ground state.", "A real form can lie above another if it is made at high pressure or temperature. DFT can also misrank two forms, as r²SCAN puts rutile above anatase, and hcp Co above bcc.", "In our tests on UO₂, CeO₂ and CeF₃, the gap in r²SCAN+U was about 1 to 3 eV too narrow (against the measured gaps in Chen and Kaltsoyannis, J. Phys. Chem. C 126, 11426, 2022; Lukens et al., Chemical Science, 2023; and Itoh et al., Journal of Luminescence, 2009).", "r²SCAN+U can choose the wrong magnetic order, or give one to a crystal that really has none."], "caution": "Some of these results are doubtful; see the notes after them.", "values": {"refractive_index_at_long_wavelengths": 1.81, "electronic_permittivity": 3.28, "refractive_index_at_589_nm": 1.83, "refractive_index_at_589_nm_by_polarisation": {"along b": 1.82, "nearly perpendicular to the ab plane": 1.82, "at 5° from a": 1.86}, "birefringence_at_long_wavelengths": 0.041, "birefringence_at_589_nm": 0.041, "abbe_number": 60, "onset_of_direct_absorption_at_1_per_μm_eV": 4.25, "onset_above_band_gap_eV": 0.06, "onset_of_direct_absorption_at_10_per_μm_eV": 7.76, "direct_absorption_at_589_nm_per_μm": 0, "efficiency_of_an_ideal_solar_cell_0.5_μm_thick_by_direct_absorption_percent": 0.0}, "measured": ["Measured: refractive index 1.81 (gasparite, monazite type, at 589 nm, least principal value, natural mineral).", "Measured: refractive index 1.92 (gasparite, monazite type, at 589 nm, greatest principal value, natural mineral).", "Measured: refractive index 1.825 (gasparite, monazite type, at 589 nm, middle principal value, natural mineral)."], "structure": {"cell": {"a": 6.739, "b": 7.185, "c": 8.397, "beta": 126.37}, "sites": [["Ce", "4e", 0.1829, 0.153, 0.2817], ["As", "4e", 0.3115, 0.6632, 0.1971], ["O", "4e", 0.1093, 0.6575, 0.6104], ["O", "4e", 0.1785, 0.0027, 0.7471], ["O", "4e", 0.3443, 0.6085, 0.0178], ["O", "4e", 0.3941, 0.2141, 0.1174]], "relaxed_in": "r²SCAN+U (U = 1 eV on Ce)", "starting_structure": "a measured one from the Crystallography Open Database"}, "ground_state": {"method": "r²SCAN+U", "program": "dft", "energy_above_hull_meV_per_atom": 6, "magnetic_order": "ferromagnetic", "kind_of_order_is_decided_in_this_method": false}, "notes_on_the_results": {"notes": ["Every transition is moved up by 2.29 eV, which makes the least direct gap 4.21 eV, as in HSE06. That is also its band gap, to within 0.02 eV.", "The transition across r²SCAN+U's least direct gap, at the zone-boundary point k = (0, 0.5, 0.5), is forbidden or nearly so: its Kane energy 2|p|²/m is under 0.01 eV. No transition at that point up to 3.0 eV higher has a mean Kane energy of 1 eV.", "The polarisations' onsets lie close together: their spread, from where one reaches 1 per μm to where all do, is 0.04 eV.", "Up to 11 eV, the mean ε₂, smoothed, has peaks of 0.20 at 6.1 eV and 4.9 at 10.2 eV.", "The shift exceeds the gap that it corrects, so the strength of the absorption near the edge is uncertain. Where that absorption is strong, the index is uncertain too, even at long wavelengths. In a magnet one shift for all transitions is crude, and those within an ion's own shell, which colour many such crystals, are missing. r²SCAN+U misplaces the f levels of Ce, so the transitions from or to them are unreliable.", "The remaining notes are on the crystal's structure and ground state.", "The crystal lies 6 meV per atom above another structure of this formula, one from the Materials Project in space group P2_1/c, which starts out like this one and relaxes to a lower minimum.", "The magnetic order is undecided, since the lowest states are too close to rank with confidence.", "The gap depends on the order: in r²SCAN+U and on the same k-points, another state, with opposed spins and no net moment, has a gap that is 0.05 eV wider.", "The lower structure of this formula is probably the crystal itself, calculated on other k-points, so the energy above the hull may be only their error."]}, "run_times": {"this_property": ["HSE06 single point with band energies (24 atoms, 3×3×3 k-mesh, bands at 10 k-points, spin-polarised): 34 min on 16 vCPUs (AMD EPYC).", "r²SCAN+U single point with independent-particle optics, 2 runs (24 atoms, 126 k-points, spin-polarised): 2.2 min (1 k-point for the optics, 83 empty bands) and 15 min (119 empty bands) on 16 vCPUs (AMD EPYC).", "Together these used 14 vCPU-hours."]}}